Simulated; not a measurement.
{"formula": "TiNi", "space_group": "Pm-3m", "property": "optical response and colour of a metal", "method": {"name": "r²SCAN", "program": "dft", "known_error": "In our tests on 21 metals, its reflectance near 633 nm missed the measured one by 4 percentage points in the median, but by 19 to 28 in copper, TiN and AuAl₂, and in an earlier test by 38 in VN."}, "notes": ["The spectrum is that of independent particles, without local fields or spin–orbit coupling. The free electrons' damping isn't calculated, but taken as 0.1 eV. The transitions between bands are smeared by 0.1 eV, and their lifetimes, which would smooth peaks and dips, are left out.", "A reflectance is a flat surface's at normal incidence, and the colour is that of its mirror reflection in daylight. They and ε are means over polarisations. The film is free-standing and has that mean ε, and the sunlight is AM1.5G. The sphere is far smaller than the wavelength, and a value for a range is a mean over photon energy. The dip is the lowest clear local minimum from 390 to 750 nm, and its place is only rough.", "The lowest plasmon is taken as the first energy at which ε₁ rises through zero with an ε₂ under 2, or under 5 if that zero is sharp. The strongest peak of energy loss can lie far higher."], "caution": "The crystal's structure or ground state is in some doubt; see the notes after the results.", "structure": {"cell": {"a": 2.988}, "sites": [["Ti", "1a", 0, 0, 0], ["Ni", "1b", 0.5, 0.5, 0.5]], "relaxed_in": "r²SCAN", "starting_structure": "a calculated one from the Materials Project"}, "values": {"unscreened_plasma_energy_of_free_electrons_eV": 5.93, "lowest_plasmon_eV": 1.81, "interband_onset_eV": null, "width_of_clear_window_above_plasmon_eV": 0.0, "reflectance_percent": {"450 nm": 51, "550 nm": 39, "633 nm": 25, "650 nm": 24}, "permittivity_at_633_nm": {"ε1": 5.1, "ε2": 5.2}, "dip_in_reflectance": {"wavelength_nm": 650, "reflectance_percent": 24}, "interband_ε2": {"0.5 eV": 70, "0.75 eV": 25, "1 eV": 22, "1.25 eV": 15, "1.5 eV": 7.9, "2 eV": 5.1, "3 eV": 25, "5 eV": 9.0}, "colour_CIELAB": {"L*": 68, "a*": -6, "b*": -15, "C*": 16}, "sunlight_absorbed_by_an_opaque_piece_percent": 41, "daylight_through_a_10_nm_film_percent": 38, "absorption_of_a_small_sphere_in_water_um2_per_um3": {"400 to 700 nm": 10, "700 to 1350 nm": 10}, "mean_interband_ε2_from_800_to_2500_nm": 25}, "ground_state": {"method": "r²SCAN", "program": "dft", "energy_above_hull_meV_per_atom": 71, "magnetic_order": "none"}, "notes_on_the_results": {"notes": ["With the transitions between bands, the lowest plasmon lies at 1.81 eV, where the mean ε₁ rises through zero and ε₂, with the free electrons' part, is 4.9. With such a loss a zero counts only if its width is under a fifth of its energy, and this one's width is 0.28 eV, which depends on the assumed damping.", "Up to 8 eV, the mean ε₂ of the transitions between bands has local peaks of 25 at 3.0 eV, 21 at 4.6 eV and 5.2 at 6.9 eV. It is already over 1 at 0.3 eV, the lowest energy that is looked at, so no onset is given. It is over 1 at the plasmon, so no clear window, in which it would stay under 1, opens there.", "Between 0.5 and 5 eV, a small sphere of it in water absorbs with its most prominent peak at 1.73 eV, where its cross-section for each volume is 34 μm² per μm³ and ε is −2.9 + 5.4i. The sphere's plasmon needs ε₁ near −3.5 and a small ε₂.", "The remaining notes are on the crystal's structure and ground state.", "The crystal lies 71 meV per atom above another structure of this formula, one from the Materials Project in space group P2_1/m."]}, "run_times": {"this_property": ["r²SCAN single point with independent-particle optics (2 atoms, 2,000 k-points, 20 empty bands): 14 s on 4 vCPUs (AMD EPYC)."]}}